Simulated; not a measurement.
{"formula": "Cu3TaSe2S2", "space_group": "Cmm2", "property": "relaxed structure and formation energy", "method": {"name": "r²SCAN", "program": "dft", "known_error": "On compounds other than oxides and halides in our tests, it missed measured formation enthalpies by 0.06 eV per atom and volumes by 1.6% on average. Its competing phases and elements may have used any of our builds. Put on one zero, their energies agreed within 0.13 meV per atom in nine of ten, but about one magnetic run in fifty ended in another state."}, "notes": ["A learned potential took the relaxation's first steps, and DFT finished it. No distortion of lower symmetry was looked for, except any that an order of spins or orbitals brings, so the crystal may be unstable against one.", "The values with spin–orbit coupling rest on a further run, with no atom moved. All the others leave it out.", "The hull is built from a list of measured and predicted phases of these elements, in the same method. Most of those were relaxed by a learned potential and then loosely by DFT, which in a few left the potential's cell as it was.", "In our tests the cohesive energies of 22 transition metals missed by 0.4 eV per atom on average, and a compound carries its elements' errors in proportion.", "A label such as Cu1 counts that element's sites, in the structure's order.", "The formation energy is relative to fcc Cu, bcc Ta, trigonal Se and orthorhombic S₈.", "Our list of phases has no other structure of this formula, so none was compared.", "The relaxed crystal is itself among the listed phases, one from the Materials Project.", "r²SCAN puts Cu's and Ag's filled d levels too high, so such a compound's gap is typically 0.6 to 1.1 eV too narrow, and can close."], "structure": {"cell": {"a": 7.772, "b": 8.015, "c": 5.574}, "sites": [["Cu", "2a", 0, 0, 0], ["Cu", "4c", 0.25, 0.25, 0.4826], ["Ta", "2a", 0, 0, 0.4961], ["Se", "4d", 0.258, 0, 0.7446], ["S", "4e", 0, 0.2335, 0.2534]], "relaxed_in": "r²SCAN", "before_relaxation": {"source": "a calculated one from the Materials Project", "space_group": "Cmm2", "cell": {"a": 7.779, "b": 7.999, "c": 5.572}, "sites": [["Cu", "2a", 0, 0, 0], ["Cu", "4c", 0.25, 0.25, 0.4822], ["Ta", "2a", 0, 0, 0.496], ["Se", "4d", 0.2581, 0, 0.7447], ["S", "4e", 0, 0.234, 0.2532]]}}, "values": {"formation_energy_eV_per_atom": -0.664, "energy_above_hull_meV_per_atom": 0, "cohesive_energy_eV_per_atom": 4.49, "band_gap_eV": 1.88, "gap_is_direct": false, "least_direct_gap_eV": 2.33, "density_g_per_cm3": 5.68, "volume_Å3_per_atom": 21.7, "magnetic_order": "none", "formation_energy_with_spin_orbit_eV_per_atom": -0.662, "band_gap_with_spin_orbit_eV": 1.85, "least_direct_gap_with_spin_orbit_eV": 2.31, "dimensions_of_bonding": 3, "is_polar": true, "nearest_neighbours_Å": {"Ta–S": 2.31, "Cu–S": 2.33, "Ta–Se": 2.44}, "neighbours": {"Cu1": "2 S at 2.34 Å, 2 Se at 2.46 Å and 2 Ta at 2.76 and 2.81 Å [CuS₂Se₂ tetrahedron]", "Cu2": "2 S at 2.33 Å, 2 Se at 2.48 Å and 2 Ta at 2.79 Å [CuS₂Se₂ tetrahedron, angles 107 to 113°]", "Ta": "2 S at 2.31 Å, 2 Se at 2.44 Å and 6 Cu (1 at 2.76, 4 at 2.79 and 1 at 2.81 Å) [TaS₂Se₂ tetrahedron]", "Se": "1 Ta at 2.44 Å and 3 Cu (1 at 2.46 and 2 at 2.48 Å)", "S": "1 Ta at 2.31 Å and 3 Cu (2 at 2.33 and 1 at 2.34 Å)"}, "shortest_distances_of_other_pairs_Å": {"Cu–Cu": 3.88}, "lowest_mixture_of_other_formulas": [{"formula": "Cu3TaSe3S", "space_group": "R3m", "share_of_atoms": 0.667, "formation_energy_eV_per_atom": -0.632, "structure_is_from": "the Materials Project"}, {"formula": "Cu3TaS4", "space_group": "P-43m", "share_of_atoms": 0.333, "formation_energy_eV_per_atom": -0.722, "structure_is_from": "the Materials Project"}], "energy_above_that_mixture_meV_per_atom": -2}, "notes_on_the_results": {"notes": ["Through its 2 Se and 2 S, each Cu shares edges with 2 Ta, and corners with 8 Cu (Cu–S/Se–Cu 108 to 113°). Through its 2 Se and 2 S, Ta shares edges with 6 Cu.", "No moments survive from a start with parallel spins.", "The band gap is indirect, from the zone-boundary point k = (0, 1, 0.5) to the zone-boundary point k = (0, 0, 0.5). The least direct gap lies at the zone-boundary point k = (0, 0, 0.5). Here k is in the reciprocal axes of the conventional cell."]}, "run_times": {"relaxation_and_ground_state": ["r²SCAN single point, 3 runs (8 atoms): from 7 s (32 k-points) to 15 s (240 k-points) on 4 vCPUs (AMD EPYC), summing to 36 s.", "r²SCAN relaxation (8 atoms, 48 k-points, 5 steps): 12 s on 4 vCPUs (AMD EPYC).", "r²SCAN single point with band energies, 2 runs (8 atoms, 48 k-points): 11 s (bands at 32 k-points) and 15 s (bands at 65 k-points) on 4 vCPUs (AMD EPYC).", "r²SCAN+SOC single point with band energies (8 atoms, 32 k-points, bands at 10 k-points): 22 s on 4 vCPUs (AMD EPYC).", "Together these used 6.4 vCPU-minutes."]}}